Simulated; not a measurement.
{"formula": "MgMn2Pd5", "space_group": "I4/mmm", "property": "altermagnetism and spin splitting", "method": {"name": "r²SCAN", "program": "dft", "known_error": "Its classing of a given order agreed with a second analysis for all 137 antiferromagnets in our tests, so it is as sure as the calculated order and structure."}, "notes": ["In the calculated order, spins are opposed in all of the Mn–Mn pairs at 2.88 Å and in none at 4.07 Å. The real crystal's pattern can be another.", "The remaining notes are on the crystal's structure and ground state.", "r²SCAN can give a metal moments that are too large, or that the real one lacks, and can choose the wrong order."], "structure": {"cell": {"a": 4.069, "c": 14.515}, "sites": [["Mg", "2a", 0, 0, 0], ["Mn", "4e", 0, 0, 0.2494], ["Pd", "2b", 0, 0, 0.5], ["Pd", "8g", 0, 0.5, 0.1312]], "relaxed_in": "r²SCAN", "starting_structure": "a calculated one from the Alexandria database"}, "values": {"is_altermagnet": false, "largest_spin_moment_within_a_sphere_μB": 4.09}, "ground_state": {"method": "r²SCAN", "program": "dft", "energy_above_hull_meV_per_atom": 7, "magnetic_order": "antiferromagnetic"}, "notes_on_the_results": {"notes": ["It isn't an altermagnet, since an inversion takes one spin's atoms to the other's, which makes the two spins' bands the same at every k-point. None of the orders that were searched is one."]}}